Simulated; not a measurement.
{"formula": "C18H12Lu2O14", "space_group": "P-1", "property": "band gap under pressure", "method": {"name": "r²SCAN+rVV10, from cells of slightly less and more volume with the shape and atoms relaxed, at 0 K", "program": "dft", "known_error": "In our tests of r²SCAN on nine mostly stiff crystals without moments, the gap's dE/d ln V was on average 1.0 eV from the measured one and its dE/dP 7 meV per GPa, though a soft crystal's error per GPa can be many times that."}, "notes": ["The remaining notes are on the crystal's structure and ground state.", "The gap in r²SCAN+rVV10 is typically 20 to 30% too narrow, by our tests."], "caution": "Some of these results are doubtful; see the notes after them.", "structure": {"cell": {"a": 6.957, "b": 7.426, "c": 10.077, "alpha": 74.88, "beta": 71.67, "gamma": 87.99}, "sites": [["Lu", "2i", 0.1886, 0.2836, 0.4863], ["H", "2i", 0.228, 0.4101, 0.1489], ["H", "2i", 0.182, 0.8046, 0.0889], ["H", "2i", 0.3398, 0.3887, 0.8959], ["H", "2i", 0.276, 0.6606, 0.332], ["H", "2i", 0.4314, 0.8085, 0.8497], ["H", "2i", 0.4937, 0.5859, 0.333], ["C", "2i", 0.0639, 0.4905, 0.8565], ["C", "2i", 0.126, 0.4659, 0.7077], ["C", "2i", 0.1281, 0.4477, 0.0839], ["C", "2i", 0.1913, 0.4373, 0.9415], ["C", "2i", 0.212, 0.9886, 0.2794], ["C", "2i", 0.3222, 0.8888, 0.0496], ["C", "2i", 0.3602, 0.997, 0.1339], ["C", "2i", 0.4176, 0.9285, 0.5575], ["C", "2i", 0.4613, 0.8909, 0.9161], ["O", "2i", 0.0317, 0.5374, 0.6193], ["O", "2i", 0.1117, 0.8344, 0.3485], ["O", "2i", 0.198, 0.1291, 0.3273], ["O", "2i", 0.2471, 0.9887, 0.6062], ["O", "2i", 0.2672, 0.357, 0.6723], ["O", "2i", 0.3583, 0.5502, 0.3346], ["O", "2i", 0.4707, 0.7638, 0.5921]], "relaxed_in": "r²SCAN+rVV10", "starting_structure": "a measured one from the Crystallography Open Database"}, "values": {"gap_slope_with_pressure_meV_per_GPa": null, "gap_slope_with_log_volume_eV": null, "least_direct_gap_slope_with_log_volume_eV": null, "hydrostatic_bulk_modulus_GPa": null}, "ground_state": {"method": "r²SCAN+rVV10", "program": "dft", "energy_above_hull_meV_per_atom": 130, "band_gap_eV": 3.29, "magnetic_order": "none"}, "notes_on_the_results": {"notes": ["Under pressure the structure rearranges, with atoms moving by up to 0.17 Å, so the numbers that follow may be far off, and don't count as results. With 2% less and more volume (steps of 0.02 in ln V), and the shape and atoms relaxed, the pressure changes by +0.51 and −0.54 GPa, which is a bulk modulus of 26.4 GPa. Each 1% of volume changes a by 0.35%, b by 0.38% and c by 0.23%, and the angles too. The r²SCAN+rVV10 gap changes by +43 meV when squeezed and by −26 meV when stretched. Those make no single slope. The squeezed side alone gives a dE/d ln V of −2.17 eV and the stretched side −1.31, and neither counts as a result. The least direct gap changes by +43 meV when squeezed and by −27 meV when stretched. Those make no single slope. The squeezed side alone gives a dE/d ln V of −2.16 eV and the stretched side −1.33, and neither counts as a result."]}, "run_times": {"this_property": ["r²SCAN+rVV10 relaxation in a fixed cell, 11 runs (46 atoms, 100 k-points): from 64 s (5 steps) to 2.9 min (7 steps) on 16 vCPUs, summing to 20 min.", "r²SCAN+rVV10 single point with band energies, 3 runs (46 atoms, 24 k-points, bands at 55 k-points): 16 to 31 s each on 16 vCPUs (Intel Xeon), summing to 77 s.", "Together these used 5.8 vCPU-hours."]}}